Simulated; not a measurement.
{"formula": "AcAuSbH", "space_group": "P3m1", "property": "Mössbauer parameters", "of": {"nucleus": "121Sb"}, "method": {"name": "r²SCAN", "program": "dft", "known_error": "In our tests its isomer shifts missed 16 measured ones by 0.5 mm/s on average, and its quadrupole couplings missed 83 measured ones of various elements, three of them Sb's, by 10% in the median."}, "notes": ["The parameters are for atoms at rest. Velocities are for the γ ray of 37.13 keV. The coupling is eQVzz, for the ground level's tabulated quadrupole moment Q of −543 mb (Stone, IAEA, INDC(NDS)-0833, 2021).", "The isomer shift is against InSb, from the density at the nucleus by a straight line that is fitted to the measured shifts of 16 sites. In our tests that line put InSb itself at +0.47 mm/s, and not at zero. How well it ranks similar crystals hasn't been tested.", "Spin–orbit coupling is left out, which can move the gradients at and beside Au and Sb. In our tests it moved some heavy elements' by next to nothing, and Bi's in Bi₂Se₃ by over half.", "The remaining notes are on the crystal's structure and ground state.", "With spin–orbit coupling a gap in r²SCAN is usually too narrow, so it needn't be nearer the real one than the gap without."], "caution": "The crystal's structure or ground state is in some doubt; see the notes after the results.", "values": {"sites": {"Sb": {"isomer_shift_mm_per_s": 1.48, "quadrupole_coupling_mm_per_s": 6.31, "Vzz_1e21_V_per_m2": -14.4, "asymmetry": 0, "Vzz_axis": "along c"}}}, "structure": {"cell": {"a": 4.639, "c": 4.831}, "sites": [["Ac", "1a", 0, 0, 0], ["Au", "1b", "1/3", "2/3", 0.4103], ["Sb", "1c", "2/3", "1/3", 0.5557], ["H", "1b", "1/3", "2/3", 0.0407]], "relaxed_in": "r²SCAN", "starting_structure": "a calculated one from the Alexandria database"}, "ground_state": {"method": "r²SCAN", "program": "dft", "energy_above_hull_meV_per_atom": 0, "magnetic_order": "none"}, "notes_on_the_results": {"notes": ["By Löwdin's projections, Sb's valence shell holds 1.51 s and 3.77 p electrons, of which the p orbital along the axis of Vzz holds 1.30 electrons, and the two across it 1.23 each on average. These counts move charge from anions to cations, so they compare only between sites with like neighbours, and to about 0.03 electron. In our tests an imbalance of under 0.2 electron followed the gradient poorly. In a few test crystals an s electron was worth about −19 mm/s of shift, and a p electron +1.", "The remaining notes are on the crystal's structure and ground state.", "Without spin–orbit coupling, a narrow gap in r²SCAN of a compound of Sb, Te, Hg or Tl can be too wide as well as too narrow."]}, "run_times": {"this_property": ["r²SCAN single point with electric field gradients (4 atoms, 486 k-points): 19 s on 4 vCPUs (Intel Xeon).", "r²SCAN single point (4 atoms, 486 k-points): 15 s on 4 vCPUs (Intel Xeon).", "Together these used 2.3 vCPU-minutes."]}}